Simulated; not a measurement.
{"formula": "Sr7GeN6", "space_group": "Pbcn", "property": "band gap", "method": {"name": "HSE06, without phonons or spin–orbit coupling, but for the values that name the coupling", "program": "dft", "known_error": "In our tests on 150 semiconductors to which it gave 1 to 4 eV, HSE06 missed the measured gap by 0.3 eV on average, and was up to about 1 eV too narrow in ionic ones."}, "notes": ["HSE06's band edges were sought on its k-mesh, at points where the ground state's bands lie at or near their edges, and where its own levels pointed to a narrower gap. So a place that symmetry doesn't fix is usually taken from those bands, and is only rough.", "Coordinates of k are in the reciprocal axes of the conventional cell."], "values": {"band_gap_eV": 2.15, "gap_type": "indirect, but nearly direct", "valence_top_at": "near k = (0, 0.33, 0)", "conduction_bottom_at": "Γ", "least_direct_gap_eV": 2.17, "least_direct_gap_at": "Γ", "band_gap_with_spin_orbit_eV": 2.15}, "structure": {"cell": {"a": 11.555, "b": 6.565, "c": 13.832}, "sites": [["Sr", "4c", 0, 0.0624, 0.25], ["Sr", "8d", 0.0383, 0.2367, 0.5211], ["Sr", "8d", 0.205, 0.3914, 0.1228], ["Sr", "8d", 0.2253, 0.3555, 0.8741], ["Ge", "4c", 0, 0.5725, 0.25], ["N", "8d", 0.0448, 0.4043, 0.3559], ["N", "8d", 0.1264, 0.2572, 0.7091], ["N", "8d", 0.1661, 0.0945, 0.9975]], "relaxed_in": "r²SCAN", "starting_structure": "a measured one from the Crystallography Open Database"}, "ground_state": {"method": "r²SCAN", "program": "dft", "energy_above_hull_meV_per_atom": 0, "band_gap_eV": 1.63, "magnetic_order": "none"}, "notes_on_the_results": {"notes": ["Spin–orbit coupling doesn't change the gap in r²SCAN on this structure, and so is taken not to change HSE06's."]}, "run_times": {"this_property": ["HSE06 single point with band energies (56 atoms, 6 k-points, bands at 7 k-points): 1.8 min on 32 vCPUs (AMD EPYC).", "r²SCAN+SOC single point with band energies (56 atoms, 8 k-points, with a search for the band edges over many further k-points): 82 s on 16 vCPUs (AMD EPYC).", "Together these used 79 vCPU-minutes.", "Of these, the runs added for a study of the band edges with spin–orbit coupling (methods run: r²SCAN+SOC) used 22 vCPU-minutes.", "A calculation may also rest on runs that weren't added for it."]}}